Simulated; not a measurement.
{"formula": "Sr2CuO2I", "space_group": "R-3m", "property": "Bader charges", "method": {"name": "r²SCAN, with Bader's analysis of the density", "program": "our DFT code", "known_error": "In our tests on over 100 crystals, our DFT code's and VASP's mean charges of an element differed by 0.01 e in the median, and by about 0.3 e at most, in perchlorates, where our DFT code's match a calculation with all the electrons."}, "notes": ["A Bader charge is not an oxidation state: in a salt it's usually smaller, and in an alloy it also counts how the atoms share the space.", "Our own script averages the atoms' charges, and gives any maximum of the density on a bond between two like atoms of a non-metal or metalloid to those atoms.", "The values leave out spin–orbit coupling.", "The remaining notes are on the crystal's structure and ground state.", "r²SCAN binds monovalent Cu in oxides too weakly against divalent Cu and the metal, by about 0.1 eV for each Cu atom in our test against measurement. So it makes Cu₂O unstable against CuO and Cu, though the real one is stable.", "r²SCAN puts Cu's and Ag's filled d levels too high, so such a compound's gap is typically 0.8 to 1.5 eV too narrow, and can close."], "structure": {"cell": {"a": 4.102, "c": 29.565}, "sites": [["Sr", "6c", 0, 0, 0.2522], ["Cu", "3a", 0, 0, 0], ["O", "6c", 0, 0, 0.0606], ["I", "3b", 0, 0, 0.5]], "relaxed_in": "r²SCAN", "starting_structure": "a calculated one, made by putting other elements into a structure from the Materials Project or the Crystallography Open Database and relaxing it with the learned potential PET-OMat"}, "values": {"mean_charges_e": {"Sr": 1.57, "Cu": 0.4, "O": -1.37, "I": -0.79}, "mean_basin_volumes_Å3": {"Sr": 19.2, "Cu": 24.5, "O": 18.0, "I": 44.8}}, "ground_state": {"method": "r²SCAN", "program": "our DFT code", "energy_above_hull_meV_per_atom": 14, "magnetic_order": "none"}, "run_times": {"this_property": ["Our DFT code, r²SCAN single point with Bader charges (6 atoms, 338 k-points): 16 s on 4 vCPUs (Intel Xeon)."]}}